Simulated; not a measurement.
{"formula": "ZnH4C4O4", "space_group": "C2/c", "property": "refractive index and optical absorption", "method": {"name": "r²SCAN by independent particles, moved to HSE06's gap, without excitons, local fields, phonons or spin–orbit coupling", "program": "dft", "known_error": "In our tests on 54 crystals with direct gaps over 1.2 eV, it missed the refractive index measured below the gap by 3% on average, while Abbe numbers were about a quarter too high, and absorption near the edge was often only half the measured."}, "notes": ["Local fields, which are strong in a molecule or a molecular ion, would lower the index most along its bonds, and can halve the birefringence, though they hardly changed a carbonate's.", "The onsets share the error of HSE06's gap. In our tests on 19 crystals other than halides to which it gave over 6 eV, HSE06 missed the measured gap, mostly an edge of absorption, by 0.65 eV on average, and was usually too narrow.", "Coordinates of k are in the reciprocal axes of the conventional cell.", "The remaining notes are on the crystal's structure and ground state.", "The gap in r²SCAN is typically 20 to 30% too narrow, by our tests."], "structure": {"cell": {"a": 7.09, "b": 6.622, "c": 11.725, "beta": 102.52}, "sites": [["Zn", "4e", 0, 0.0177, 0.25], ["H", "8f", 0.1194, 0.3564, 0.5914], ["H", "8f", 0.2145, 0.4969, 0.4932], ["C", "8f", 0.0985, 0.4966, 0.5412], ["C", "8f", 0.1338, 0.3322, 0.1278], ["O", "8f", 0.0071, 0.1955, 0.1185], ["O", "8f", 0.2133, 0.1728, 0.7929]], "relaxed_in": "r²SCAN", "starting_structure": "a measured one from the Crystallography Open Database"}, "values": {"refractive_index_at_long_wavelengths": 1.58, "electronic_permittivity": 2.5, "refractive_index_at_589_nm": 1.6, "refractive_index_at_589_nm_by_polarisation": {"at 24° from c": 1.51, "along b": 1.6, "at 36° from a": 1.67}, "birefringence_at_long_wavelengths": 0.151, "birefringence_at_589_nm": 0.158, "abbe_number": 59, "onset_of_direct_absorption_at_1_per_μm_eV": 7.0, "onset_above_band_gap_eV": 0.1, "onset_of_direct_absorption_at_10_per_μm_eV": 7.24, "direct_absorption_at_589_nm_per_μm": 0, "efficiency_of_an_ideal_solar_cell_0.5_μm_thick_by_direct_absorption_percent": 0.0}, "ground_state": {"method": "r²SCAN", "program": "dft", "energy_above_hull_meV_per_atom": 104, "magnetic_order": "none"}, "notes_on_the_results": {"notes": ["Every transition is moved up by 1.37 eV, which makes the least direct gap 6.97 eV, as in HSE06. The band gap in HSE06 is 6.90 eV, and without phonons nothing is absorbed between the two.", "The transition across r²SCAN's least direct gap, at a point near k = (0, 0.22, 0), is weak: its Kane energy 2|p|²/m is 0.06 eV, as a mean over polarisations. That is summed over the 2 transitions within about 0.03 eV of the lowest. The first transition at that point whose mean Kane energy is 1 eV or more lies 0.92 eV higher.", "The polarisations' onsets lie close together: their spread, from where one reaches 1 per μm to where all do, is 0.04 eV.", "Up to 14 eV, the mean ε₂, smoothed, has peaks of 2.8 at 8.3 eV and 1.7 at 10.5 eV."]}, "run_times": {"this_property": ["HSE06 single point with band energies (26 atoms, 30 k-points, bands at 6 k-points): 23 s on 16 vCPUs (AMD EPYC).", "r²SCAN single point with independent-particle optics, 2 runs (26 atoms, 72 k-points): 16 s (1 k-point for the optics, 47 empty bands) and 4.4 min (69 empty bands) on 4 vCPUs (AMD EPYC).", "Together these used 25 vCPU-minutes."]}}